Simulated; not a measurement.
{"formula": "BeSO4", "space_group": "I-4", "property": "spin–orbit splittings at the band edges", "method": {"name": "r²SCAN with spin–orbit coupling", "program": "dft", "known_error": "In our tests on 11 semiconductors with no atom heavier than tellurium, r²SCAN's split-off energies were typically 5% under the measured ones (in Carrier and Wei, arXiv:cond-mat/0403409), while its gaps are usually too narrow, and its spin splittings have had only one test against measurement (Sakano et al., arXiv:1205.3005)."}, "notes": ["The bands, and so the gap, were made self-consistent with spin–orbit coupling, with no atom moved.", "Coordinates of k are in the reciprocal axes of the conventional cell.", "The remaining notes are on the crystal's structure and ground state.", "The gap in r²SCAN is typically 20 to 30% too narrow, by our tests."], "values": {"r²SCAN_gap_without_the_coupling_eV": 7.89, "r²SCAN_gap_with_the_coupling_eV": 7.89, "valence_top_at": "zone-boundary point k = (0.5, 0, 0.5)", "conduction_bottom_at": "Γ", "valence_spin_splitting_meV": 0, "valence_spin_splitting_coefficient_α_eV_Å": "under 0.05", "conduction_spin_splitting_meV": 0, "conduction_spin_splitting_coefficient_α_eV_Å": "under 0.05"}, "structure": {"cell": {"a": 4.494, "c": 6.913}, "sites": [["Be", "2a", 0, 0, 0], ["S", "2c", 0, 0.5, 0.25], ["O", "8g", 0.1371, 0.2665, 0.13]], "relaxed_in": "r²SCAN", "starting_structure": "a measured one from the Crystallography Open Database"}, "ground_state": {"method": "r²SCAN", "program": "dft", "energy_above_hull_meV_per_atom": 0, "magnetic_order": "none"}, "notes_on_the_results": {"notes": ["Without the coupling, neither edge is a threefold level that lies clear of the other bands, so no split-off energy is given.", "Spins at the valence edge: the band's two branches lie within 1 meV of each other. Near the zone-boundary point k = (0.5, 0, 0.5) they have no splitting that is linear in k, or one with a coefficient under 0.05 eV Å.", "Spins at the conduction edge: the band's two branches lie within 1 meV of each other. Near Γ they have no splitting that is linear in k, or one with a coefficient under 0.05 eV Å."]}, "run_times": {"this_property": ["r²SCAN+SOC single point with band energies (6 atoms, 5×5×5 k-mesh, with a search for the band edges over many further k-points): 5 s on 16 vCPUs (AMD EPYC)."]}}